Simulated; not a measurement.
{"formula": "BaSrIn2Ge2", "space_group": "P-3m1", "property": "electric field gradients and quadrupole couplings", "method": {"name": "r²SCAN", "program": "dft", "known_error": "In our tests on 74 crystals, 83 quadrupole couplings of various elements lay typically 10% from the measured ones, and within 25% four times in five, though small ones can be far off."}, "notes": ["The gradients are for atoms at rest. Vzz is the tensor's principal value of largest size. A coupling is the size of eQVzz/h, for the isotope's tabulated quadrupole moment Q (Stone, IAEA, INDC(NDS)-0833, 2021).", "Spin–orbit coupling is left out, which can move the gradients at and beside In. In our tests it moved some heavy elements' by next to nothing, and Bi's in Bi₂Se₃ by over half."], "caution": "Some of these results are doubtful; see the notes after them.", "values": {"sites": {"Ba": {"Vzz_1e21_V_per_m2": 2.21, "asymmetry": 0.0, "isotope": "137Ba", "quadrupole_coupling_size_MHz": 12.6, "highest_NQR_line_MHz": 6.32}, "Sr": {"Vzz_1e21_V_per_m2": 1.67, "asymmetry": 0.0, "isotope": "87Sr", "quadrupole_coupling_size_MHz": 12.3, "highest_NQR_line_MHz": 2.06}, "In": {"Vzz_1e21_V_per_m2": 0.73, "asymmetry": 0.0, "Vzz_axis": "along c", "isotope": "115In", "quadrupole_coupling_size_MHz": 13.6, "highest_NQR_line_MHz": 2.27}, "Ge": {"Vzz_1e21_V_per_m2": 0.09, "asymmetry": 0.0, "isotope": "73Ge", "quadrupole_coupling_size_MHz": 0.448, "highest_NQR_line_MHz": 0.075}}}, "structure": {"cell": {"a": 4.539, "c": 10.147}, "sites": [["Ba", "1a", 0, 0, 0], ["Sr", "1b", 0, 0, 0.5], ["In", "2d", "1/3", "2/3", 0.2341], ["Ge", "2d", "1/3", "2/3", 0.7009]], "relaxed_in": "r²SCAN", "starting_structure": "a calculated one from the Alexandria database"}, "ground_state": {"method": "r²SCAN", "program": "dft", "energy_above_hull_meV_per_atom": 41, "magnetic_order": "none"}, "notes_on_the_results": {"notes": ["By Löwdin's projections, In's p orbital along the axis of Vzz holds 0.77 electrons, and the two across it 0.65 each on average. These counts move charge from anions to cations, so they compare only between sites with like neighbours, and to about 0.03 electron. In our tests an imbalance of under 0.2 electron followed the gradient poorly.", "At Ba, Sr and Ge, a coarser mesh of k-points may change the gradient by up to a quarter, or by 0.04 × 10²¹ V/m² where it is small."]}, "run_times": {"this_property": ["r²SCAN single point with electric field gradients (6 atoms, 2,592 k-points): 15 s on 16 vCPUs (AMD EPYC).", "r²SCAN single point with electric field gradients (6 atoms, 1,125 k-points): 22 s on 4 vCPUs (AMD EPYC).", "r²SCAN single point (6 atoms, 605 k-points): 17 s on 4 vCPUs (AMD EPYC).", "Together these used 6.6 vCPU-minutes."]}}